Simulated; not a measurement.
{"formula": "TlIr2F11", "space_group": "Ibam", "property": "orbital make-up of the electronic states", "method": {"name": "r²SCAN, with Löwdin's projections of the states", "program": "our DFT code", "known_error": "In our tests on 61 crystals, our DFT code and VASP agreed within 0.05 eV on a centre and 1 point on a share nine times in ten, but another choice of orbitals often changes a share by 10 to 60% of itself, and typically moves a centre by 0.1 eV, or by 0.3 for an early metal's d and 0.7 for a metal's p."}, "notes": ["Our DFT code projects the states on free atoms' orbitals, made orthogonal by Löwdin's method, and our own script averages over energy, so counts and shares are approximate.", "A shell's centre is the mean energy of the middle 80% of its filled states, over all its element's atoms, and its marks are the means around their 10% and 90% points. Its count includes its share of the bonds, so a formally empty shell has one too.", "What a shell has below the lowest energy that is counted, as in the 2s bands of N, O and F, is left out, so its count can be short.", "Energies are from the valence-band top, and states are counted down to −12 eV, or −17 for Tl 6s. A shell may have gaps between its marks, so its centre is a mean and needn't be a level. Weight in a distant band can pull a mark far out, and the centre too.", "The shares of the highest filled and the lowest empty state are means over any states that are degenerate with them. Those within 0.3 eV can differ, since a flatter band nearby can outweigh that state.", "The rest of the states lies in shells that aren't named, such as most elements' outer s, or in no orbital, as between the atoms. Most metals' empty p shells aren't projected on, so their neighbours' counts and shares take in part of that weight.", "These states are calculated without spin–orbit coupling, which would split Ir 5d and Tl 6p, and could mix or swap the make-up of the band edges.", "The remaining notes are on the crystal's structure and ground state.", "The ground state's two gaps alone don't show whether spin–orbit coupling has inverted the bands.", "The magnetic orders were compared without spin–orbit coupling, which is strong on Ir, and can change which is lowest.", "r²SCAN can choose the wrong magnetic order, or give one to a crystal that really has none."], "caution": "The crystal's structure or ground state is in some doubt; see the notes after the results.", "values": {"filled_shells": {"Tl 6s": {"electrons_per_atom": 1.9, "centre_eV": -2.26, "lower_mark_eV": -5.2, "upper_mark_eV": -1.5}, "Tl 6p": {"electrons_per_atom": 0.3, "centre_eV": -4.82, "lower_mark_eV": -7.5, "upper_mark_eV": -1.5}, "Ir 5d": {"electrons_per_atom": 6.1, "centre_eV": -4.85, "lower_mark_eV": -7.7, "upper_mark_eV": -0.5}, "F 2p": {"electrons_per_atom": 5.5, "centre_eV": -4.45, "lower_mark_eV": -7.1, "upper_mark_eV": -2.5}}, "shares_within_0.3_eV_of_the_valence_band_top_percent": {"Ir 5d": 58, "F 2p": 40, "Tl 6s": 1, "Tl 6p": 1, "the rest": 1}, "shares_within_0.3_eV_of_the_conduction_band_bottom_percent": {"Ir 5d": 59, "F 2p": 39, "Tl 6s": 1, "the rest": 1}, "shares_of_the_highest_filled_state_percent": {"Ir 5d": 51, "F 2p": 42, "Tl 6s": 6, "the rest": 1}, "shares_of_the_lowest_empty_state_percent": {"Ir 5d": 61, "F 2p": 38, "the rest": 2}, "other_spins_edge_below_the_valence_band_top_eV": 0.6, "other_spins_edge_above_the_conduction_band_bottom_eV": 2.12, "top_and_bottom_have_opposite_spins": false}, "structure": {"cell": {"a": 9.244, "b": 9.692, "c": 11.096}, "sites": [["Tl", "4a", 0, 0, 0.25], ["Ir", "8j", 0.1293, 0.3372, 0], ["F", "4d", 0.5, 0, 0], ["F", "8j", 0.2471, 0.1823, 0], ["F", "16k", 0.0153, 0.2541, 0.1197], ["F", "16k", 0.243, 0.4201, 0.1202]], "relaxed_in": "r²SCAN", "starting_structure": "a calculated one from the Alexandria database"}, "ground_state": {"method": "r²SCAN", "program": "our DFT code", "energy_above_hull_meV_per_atom": 20, "magnetic_order": "ferromagnetic", "kind_of_order_is_decided_in_this_method": false}, "notes_on_the_results": {"notes": ["The remaining notes are on the crystal's structure and ground state.", "The magnetic order is undecided, since the lowest states are too close to rank with confidence.", "Without a U, the gap in r²SCAN of a compound with moments on an open d shell can be several times too narrow."]}, "run_times": {"this_property": ["Our DFT code, r²SCAN single point with density of states (28 atoms, 6×6×6 k-mesh, 9×9×9 k-mesh for the density of states, spin-polarised): 4.1 min on 16 vCPUs (Intel Xeon)."]}}